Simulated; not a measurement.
{"formula": "C18H14Br4N2O6", "space_group": "P-1", "property": "orbital make-up of the electronic states", "method": {"name": "r²SCAN+rVV10, with Löwdin's projections of the states", "program": "our DFT code", "known_error": "In our tests on 61 crystals, our DFT code and VASP agreed within 0.05 eV on a centre and 1 point on a share nine times in ten, but another choice of orbitals often changes a share by 10 to 60% of itself, and typically moves a centre by 0.1 eV, or by 0.3 for an early metal's d and 0.7 for a metal's p."}, "notes": ["Our DFT code projects the states on free atoms' orbitals, made orthogonal by Löwdin's method, and our own script averages over energy, so counts and shares are approximate.", "A shell's centre is the mean energy of the middle 80% of its filled states, over all its element's atoms, and its marks are the means around their 10% and 90% points. Its count includes its share of the bonds, so a formally empty shell has one too.", "Energies are from the valence-band top, and states are counted down to −12 eV. A shell may have gaps between its marks, so its centre is a mean and needn't be a level. Weight in a distant band can pull a mark far out, and the centre too.", "The shares of the highest filled and the lowest empty state are means over any states that are degenerate with them. Those within 0.3 eV can differ, since a flatter band nearby can outweigh that state.", "The rest of the states lies in shells that aren't named, such as most elements' outer s, or in no orbital, as between the atoms.", "These states are calculated without spin–orbit coupling, which would split Br 4p.", "The remaining notes are on the crystal's structure and ground state.", "In a crystal of molecules, the gap in r²SCAN+rVV10 was typically 35 to 45% narrower than by G₀W₀ in our tests."], "caution": "Some of these results are doubtful; see the notes after them.", "structure": {"cell": {"a": 6.375, "b": 9.093, "c": 9.663, "alpha": 65.5, "beta": 88.25, "gamma": 75.61}, "sites": [["C", "2i", 0.0772, 0.1373, 0.4786], ["C", "2i", 0.0835, 0.4834, 0.9497], ["C", "2i", 0.0914, 0.8962, 0.428], ["C", "2i", 0.1263, 0.3358, 0.9287], ["C", "2i", 0.1686, 0.034, 0.4072], ["C", "2i", 0.1914, 0.7853, 0.3486], ["C", "2i", 0.2041, 0.5987, 0.8724], ["C", "2i", 0.281, 0.3086, 0.8331], ["C", "2i", 0.3542, 0.566, 0.7764], ["H", "2i", 0.0405, 0.2409, 0.9846], ["H", "2i", 0.1121, 1.005, 0.8676], ["H", "2i", 0.1861, 0.7145, 0.8845], ["H", "2i", 0.2291, 0.883, 0.0271], ["H", "2i", 0.3215, 0.1957, 0.8144], ["H", "2i", 0.448, 0.652, 0.7106], ["H", "2i", 0.5035, 0.4013, 0.6819], ["O", "2i", 0.1204, 0.8323, 0.2134], ["O", "2i", 0.2446, 0.9161, 0.9185], ["O", "2i", 0.3386, 0.6571, 0.4245], ["N", "2i", 0.3889, 0.4237, 0.7588], ["Br", "2i", 0.1754, 0.3265, 0.4524], ["Br", "2i", 0.3988, 0.0738, 0.2801]], "relaxed_in": "r²SCAN+rVV10", "starting_structure": "a measured one from the Crystallography Open Database"}, "values": {"filled_shells": {"C 2p": {"electrons_per_atom": 2.5, "centre_eV": -5.21, "lower_mark_eV": -9.5, "upper_mark_eV": -1.4}, "H 1s": {"electrons_per_atom": 0.6, "centre_eV": -6.53, "lower_mark_eV": -9.9, "upper_mark_eV": -3.9}, "O 2p": {"electrons_per_atom": 4.8, "centre_eV": -3.1, "lower_mark_eV": -7.1, "upper_mark_eV": -0.8}, "N 2p": {"electrons_per_atom": 3.3, "centre_eV": -6.55, "lower_mark_eV": -10.5, "upper_mark_eV": -2.6}, "Br 4p": {"electrons_per_atom": 5.0, "centre_eV": -2.32, "lower_mark_eV": -5.4, "upper_mark_eV": -0.7}}, "shares_within_0.3_eV_of_the_valence_band_top_percent": {"C 2p": 42, "Br 4p": 35, "O 2p": 21, "the rest": 1}, "shares_within_0.3_eV_of_the_conduction_band_bottom_percent": {"C 2p": 72, "N 2p": 24, "the rest": 3}, "shares_of_the_highest_filled_state_percent": {"C 2p": 51, "Br 4p": 47, "O 2p": 1, "the rest": 1}, "shares_of_the_lowest_empty_state_percent": {"C 2p": 72, "N 2p": 25, "the rest": 3}}, "ground_state": {"method": "r²SCAN+rVV10", "program": "our DFT code", "energy_above_hull_meV_per_atom": 252, "magnetic_order": "none"}, "notes_on_the_results": {"notes": ["What a shell has below the lowest energy that is counted, as in the 2s bands of N, O and F, is left out, so its count can be short. That limit may run through a band here, so the marks and centres of N 2p may depend on it."]}, "run_times": {"this_property": ["Our DFT code, r²SCAN+rVV10 single point with density of states (44 atoms, 48 k-points, 441-point k-mesh for the density of states): 94 s on 16 vCPUs (AMD EPYC)."]}}